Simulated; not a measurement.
{"formula": "V3Cr2Ru", "space_group": "P4/mmm", "property": "electric field gradients and quadrupole couplings", "method": {"name": "r²SCAN", "program": "dft", "known_error": "In our tests on 74 crystals, none a known magnet or with a U, 83 quadrupole couplings lay typically 10% from the measured ones, but small ones can be far off, and in four salts with nearly degenerate d orbitals Fe's Mössbauer splittings were mostly 1.6 to 3 times too large."}, "notes": ["The gradients are for atoms at rest. Vzz is the tensor's principal value of largest size. A coupling is the size of eQVzz/h, for the isotope's tabulated quadrupole moment Q (Stone, IAEA, INDC(NDS)-0833, 2021). A site's number counts its element's sites in the structure's order.", "The gradients are those of the magnetic state, whose order, uneven filling of the orbitals or slight distortion can give a site a gradient or an asymmetry that the structure's symmetry forbids. Where it makes a site's atoms differ, the largest is given. An NQR line leaves out the hyperfine field of that order, which would split it.", "The remaining notes are on the crystal's structure and ground state.", "r²SCAN puts the magnetic metals Cr, Fe and Co too low in energy beside many of their compounds, so one that has been made can seem unstable, most of all where that element is among its competing phases.", "r²SCAN can give a metal moments that are too large, or that the real one lacks, and can choose the wrong order."], "caution": "Some of these results are doubtful; see the notes after them.", "values": {"sites": {"V1": {"Vzz_1e21_V_per_m2": -0.18, "asymmetry": 0.0, "Vzz_axis": "along c", "isotope": "51V", "quadrupole_coupling_size_MHz": 0.228, "highest_NQR_line_MHz": 0.049}, "V2": {"Vzz_1e21_V_per_m2": -0.12, "asymmetry": 0.0, "Vzz_axis": "along c", "isotope": "51V", "quadrupole_coupling_size_MHz": 0.155, "highest_NQR_line_MHz": 0.033}, "Cr": {"Vzz_1e21_V_per_m2": 0.92, "asymmetry": 0.0, "isotope": "53Cr", "quadrupole_coupling_size_MHz": 3.33, "highest_NQR_line_MHz": 1.66}, "Ru": {"Vzz_1e21_V_per_m2": -2.1, "asymmetry": 0.0, "isotope": "101Ru", "quadrupole_coupling_size_MHz": 23.3, "highest_NQR_line_MHz": 6.99}}}, "structure": {"cell": {"a": 2.947, "c": 8.87}, "sites": [["V", "1a", 0, 0, 0], ["V", "2g", 0, 0, 0.3269], ["Cr", "2h", 0.5, 0.5, 0.1657], ["Ru", "1d", 0.5, 0.5, 0.5]], "relaxed_in": "r²SCAN", "starting_structure": "a calculated one from the Open Quantum Materials Database"}, "ground_state": {"method": "r²SCAN", "program": "dft", "energy_above_hull_meV_per_atom": 41, "magnetic_order": "ferrimagnetic"}, "notes_on_the_results": {"notes": ["At V1, a coarser mesh of k-points changes the gradient by 15%.", "At V2, a coarser mesh of k-points changes the gradient by 30%.", "By Löwdin's projections, V1's d orbitals hold 3.91 electrons, and dxy + dx²−y² − (dxz + dyz)/2 − dz² is +0.01, with z along the axis of Vzz; V2's d orbitals hold 3.87 electrons, and dxy + dx²−y² − (dxz + dyz)/2 − dz² is 0.00, with z along the axis of Vzz. These counts move charge from anions to cations, so they compare only between sites with like neighbours, and to about 0.03 electron. A positive imbalance makes Vzz more positive, but uneven p orbitals, which aren't counted, often outweigh it.", "At Cr and Ru, a coarser mesh of k-points may change the gradient by up to a quarter, or by 0.04 × 10²¹ V/m² where it is small."]}, "run_times": {"this_property": ["r²SCAN single point with electric field gradients, 2 runs (6 atoms, spin-polarised): 36 s (2,250 k-points) and 81 s (5,120 k-points) on 16 vCPUs (AMD EPYC).", "r²SCAN single point (6 atoms, 1,152 k-points, spin-polarised): 72 s on 4 vCPUs (AMD EPYC).", "Together these used 36 vCPU-minutes."]}}